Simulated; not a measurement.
{"formula": "YSc2Au4Zn", "space_group": "R-3m", "property": "relaxed structure and formation energy", "method": {"name": "r²SCAN", "program": "our DFT code", "known_error": "On alloys and other crystals with few anions or none in our tests, it missed measured formation enthalpies by 0.05 eV per atom and volumes by 1.5% on average. Its competing phases and elements may have used any of our builds. Put on one zero, their energies agreed within 0.13 meV per atom in nine of ten, but about one magnetic run in fifty ended in another state."}, "notes": ["A learned potential took the relaxation's first steps, and DFT finished it. No distortion of lower symmetry was looked for, except any that an order of spins or orbitals brings, so the crystal may be unstable against one.", "The values with spin–orbit coupling rest on a further run, with no atom moved. All the others leave it out. In our tests on six compounds, our DFT code and VASP differed by 0.01 eV per atom on average in the coupling's effect on the formation energy.", "The hull is built from a list of measured and predicted phases of these elements, in the same method. Most of those were relaxed by a learned potential and then loosely by DFT, which in a few left the potential's cell as it was.", "In our tests the cohesive energies of 22 transition metals missed by 0.4 eV per atom on average, and a compound carries its elements' errors in proportion.", "The states at the Fermi level are averaged over about 0.1 eV.", "A label such as Au1 counts that element's sites, in the structure's order.", "Our list of phases has no other structure of this formula, so none was compared."], "values": {"formation_energy_eV_per_atom": -0.746, "energy_above_hull_meV_per_atom": 78, "cohesive_energy_eV_per_atom": 4.16, "band_gap_eV": 0.0, "states_at_fermi_level_per_eV_per_atom": 0.39, "unenhanced_sommerfeld_coefficient_mJ_per_K2_per_mol_of_atoms": 0.91, "density_g_per_cm3": 10.91, "volume_Å3_per_atom": 19.63, "magnetic_order": "none", "formation_energy_with_spin_orbit_eV_per_atom": -0.773, "band_gap_with_spin_orbit_eV": 0.0, "states_at_fermi_level_with_spin_orbit_per_eV_per_atom": 0.35, "dimensions_of_bonding": 3, "is_polar": false, "nearest_neighbours_Å": {"Au–Zn": 2.69, "Sc–Au": 2.79, "Y–Au": 3.05}, "neighbours": {"Y": "8 Au (2 at 3.05 and 6 at 3.07 Å) and 6 Sc at 3.57 Å", "Sc": "7 Au (3 at 2.79, 3 at 2.85 and 1 at 2.89 Å), 3 Zn at 3.25 Å and 3 Y at 3.57 Å", "Au1": "4 Sc (3 at 2.79 and 1 at 2.89 Å), 3 Zn at 2.91 Å, 1 Y at 3.05 Å and 3 Au at 3.14 Å", "Au2": "1 Zn at 2.69 Å, 3 Sc at 2.85 Å, 3 Y at 3.07 Å and 3 Au at 3.14 Å", "Zn": "8 Au (2 at 2.69 and 6 at 2.91 Å) and 6 Sc at 3.25 Å"}, "lowest_mixture_of_other_formulas": [{"formula": "ScAu2", "space_group": "I4/mmm", "share_of_atoms": 0.375, "formation_energy_eV_per_atom": -0.874, "structure_is_from": "the Materials Project"}, {"formula": "YAuZn", "space_group": "Pnma", "share_of_atoms": 0.375, "formation_energy_eV_per_atom": -0.749, "structure_is_by_analogy": true}, {"formula": "ScAu", "space_group": "Cmcm", "share_of_atoms": 0.25, "formation_energy_eV_per_atom": -0.86, "structure_is_by_analogy": true}], "energy_above_that_mixture_meV_per_atom": 78}, "structure": {"cell": {"a": 4.681, "c": 24.827}, "sites": [["Y", "3a", 0, 0, 0], ["Sc", "6c", 0, 0, 0.2392], ["Au", "6c", 0, 0, 0.1228], ["Au", "6c", 0, 0, 0.3916], ["Zn", "3b", 0, 0, 0.5]], "relaxed_in": "r²SCAN", "before_relaxation": {"source": "a calculated one from the Alexandria database", "space_group": "R-3m", "cell": {"a": 4.736, "c": 24.732}, "sites": [["Y", "3a", 0, 0, 0], ["Sc", "6c", 0, 0, 0.2403], ["Au", "6c", 0, 0, 0.1234], ["Au", "6c", 0, 0, 0.3887], ["Zn", "3b", 0, 0, 0.5]]}}, "notes_on_the_results": {"notes": ["The formation energy is relative to hcp Y (ferromagnetic in r²SCAN, unlike the real metal; the moments lower that metal by about 40 meV per Y atom), hcp Sc (ferromagnetic in r²SCAN, unlike the real metal; the moments lower that metal by about 40 meV per Sc atom), fcc Au and hcp Zn.", "The ScAu in the mixture lies 5 meV per atom below a measured form, which is in space group Pm-3m (COD 1510291).", "No lower state came from starting with parallel or opposed spins."]}, "run_times": {"relaxation_and_ground_state": ["The learned potential PET-MAD, first guess at the structure, which DFT may not use (8 atoms): 13 s on 4 vCPUs (Intel Xeon).", "Our DFT code, r²SCAN single point, 10 runs: from 7 s (8 atoms, 242 k-points, light settings) to 23 s (16 atoms, 121 k-points, spin-polarised, light settings) on 4 vCPUs (AMD EPYC), summing to 2.1 min.", "Our DFT code, r²SCAN single point, 2 runs (16 atoms, 128 k-points, spin-polarised, light settings): 15 to 16 s each on 16 vCPUs (AMD EPYC).", "Our DFT code, r²SCAN relaxation (8 atoms, 256 k-points, 4 steps): 14 s on 4 vCPUs (AMD EPYC).", "Our DFT code, r²SCAN single point with band energies (8 atoms, 338 k-points, bands at 154 k-points): 9 s on 16 vCPUs (AMD EPYC).", "Our DFT code, r²SCAN single point with density of states (8 atoms, 108 k-points, 864-point k-mesh for the density of states): 17 s on 4 vCPUs (AMD EPYC).", "Our DFT code, r²SCAN+SOC single point with density of states (8 atoms, 108 k-points, 864-point k-mesh for the density of states): 15 s on 16 vCPUs (AMD EPYC).", "Together these used 26 vCPU-minutes."]}}